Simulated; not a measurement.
{"formula": "Ra2YbAmO6", "space_group": "Fm-3m", "property": "effective masses", "method": {"name": "r²SCAN without spin–orbit coupling or phonons, as the bare bands' conductivity masses, averaged over each edge's carriers at 300 K", "program": "The DFT code and BoltzTraP2 26.3.1"}, "notes": ["The distance to the next band is the least at one k-point, among the states within 0.1 eV of the edge.", "The masses are averaged over magnetic domains.", "A density-of-states mass is that of one band with both spins which would hold as many carriers.", "The moments are held in their order, which a real crystal may have lost at 300 K. Another order, even of nearly the same energy, can halve or double a heavy mass.", "In reality an actinide's 5f bands are much changed by spin–orbit coupling and by correlation, which are left out, so the figures for any edge that is made of them are only a rough guide.", "The remaining notes are on the crystal's structure and ground state.", "Nearly all the compounds of Am and Ra from which the hull is built are copies of like elements' compounds, so a missing competing phase is likelier than usual.", "r²SCAN binds trivalent Yb too weakly, by about 0.6 eV for each Yb atom beyond its usual error, and divalent YbCl₂ by 0.4, in our tests against measurement. It also puts Yb's filled 4f levels too high, which narrows the gap of a compound of divalent Yb or closes it.", "A partly filled 5f shell has several states in r²SCAN, and a calculation can end in one that is up to 0.1 eV per atom above the lowest, with another gap and another ranking of the magnetic orders. In our tests against measurement, r²SCAN bound trivalent americium too weakly, by about 0.8 eV for each Am atom, and tetravalent by 0.4. So it can make americium divalent where it really isn't.", "The ground state's moments on americium are the spins alone, without the orbital moments that spin–orbit coupling brings. In trivalent americium, the usual kind, the orbital moment cancels the spin, so americium may really have no moment.", "r²SCAN puts the filled 5f levels of americium too high and the empty ones too low, so the real gap may be much wider than r²SCAN's, as it was by 1.5 to 2 eV in our tests of three dioxides.", "r²SCAN can choose the wrong magnetic order, or give one to a crystal that really has none."], "caution": "Some of these results are doubtful; see the notes after them.", "structure": {"cell": {"a": 8.692}, "sites": [["Ra", "8c", 0.25, 0.25, 0.25], ["Yb", "4a", 0, 0, 0], ["Am", "4b", 0.5, 0.5, 0.5], ["O", "24e", 0.2544, 0, 0]], "relaxed_in": "r²SCAN", "starting_structure": "a guess, made by putting other elements into another crystal's structure, with its cell estimated from like compounds, by learned potentials and a fit to DFT's volumes"}, "values": {"electron_mass_mₑ": 7.7, "electron_density_of_states_mass_mₑ": 3.6, "effective_density_of_conduction_states_at_300_K_per_cm3": 1.7e+20, "distance_to_the_next_conduction_band_of_its_spin_eV": 0.05, "distance_to_the_conduction_bottom_of_the_other_spin_eV": 0.98, "hole_mass_mₑ": 5.6, "hole_density_of_states_mass_mₑ": 5.4, "effective_density_of_valence_states_at_300_K_per_cm3": 3.2e+20, "distance_to_the_next_valence_band_of_its_spin_eV": 0.03, "distance_to_the_valence_top_of_the_other_spin_eV": 0.03}, "ground_state": {"method": "r²SCAN", "program": "dft", "energy_above_hull_meV_per_atom": 0, "magnetic_order": "ferrimagnetic"}, "notes_on_the_results": {"notes": ["HSE06 puts the conduction bottom in the other spin, so the electrons' masses may differ from these.", "The gap of these bands, 0.54 eV, is well under HSE06's, 3.07, so their edges may be other states than the real ones, or have other shapes.", "The magnetic cell is twice as large as the crystal's primitive cell. That folds the bands, so the next band can be the same one, brought from another wavevector.", "The remaining notes are on the crystal's structure and ground state.", "Against the structure on which the magnetic orders were first compared, the lowest one's relaxation strains the crystal by up to 1.4%.", "A further run with spin–orbit coupling ended with markedly other moments than the ground state's, which may or may not be the coupling's doing."], "on_the_method": {"known_error": "We have no test on magnets or on bands as narrow as its electrons' and holes', whose masses depend strongly on the functional, and whose real carriers often hop as small polarons."}}, "run_times": {"this_property": ["r²SCAN single point with band energies, 5 runs (20 atoms, 108 k-points, spin-polarised): from 3.2 min (bands at 20 k-points) to 7.4 min (bands at 320 k-points) on 16 vCPUs (Intel Xeon), summing to 27 min.", "BoltzTraP2, band interpolation and Boltzmann transport (20 atoms, 14 bands, 321 irreducible k-points): 6 s on 4 vCPUs (AMD EPYC).", "Together these used 7.3 vCPU-hours."]}}